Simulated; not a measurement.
{"formula": "TlRu(PO4)2", "space_group": "R-3", "property": "band gap", "method": {"name": "HSE06, without phonons or spin–orbit coupling", "program": "dft", "known_error": "In our one test on a magnet of a 4d or 5d metal HSE06's gap was about 2 eV wider than the measured one, and in 44 magnetic insulators of 3d metals it missed by 0.7 eV on average."}, "notes": ["Whether the gap is direct is judged in the zone of the magnetic cell, which is twice as large as the crystal's primitive cell and folds its bands.", "Spin–orbit coupling, which is left out, may change this gap.", "The remaining notes are on the crystal's structure and ground state.", "The magnetic orders were compared without spin–orbit coupling, which is strong on Ru, and can change which is lowest.", "r²SCAN can choose the wrong magnetic order, or give one to a crystal that really has none."], "caution": "The crystal's structure or ground state is in some doubt; see the notes after the results.", "values": {"band_gap_eV": 1.35, "gap_type": "indirect, but nearly direct", "least_direct_gap_eV": 1.36, "band_gap_with_spin_orbit_eV": null}, "structure": {"cell": {"a": 4.802, "c": 25.649}, "sites": [["Tl", "3a", 0, 0, 0], ["Ru", "3b", 0, 0, 0.5], ["P", "6c", 0, 0, 0.2327], ["O", "6c", 0, 0, 0.2907], ["O", "18f", 0.0154, 0.3824, 0.8773]], "relaxed_in": "r²SCAN", "starting_structure": "a calculated one, made by putting other elements into a structure from the Materials Project or the Crystallography Open Database and relaxing it with the learned potential PET-OMat"}, "ground_state": {"method": "r²SCAN", "program": "dft", "energy_above_hull_meV_per_atom": 26, "band_gap_eV": 0.7, "band_gap_with_spin_orbit_eV": 0.69, "magnetic_order": "antiferromagnetic"}, "notes_on_the_results": {"notes": ["HSE06 with spin–orbit coupling isn't set up here for magnets. The change that the coupling makes in r²SCAN would leave a gap of 1.34 eV, but what it does to this partly filled shell there needn't hold in HSE06.", "The remaining notes are on the crystal's structure and ground state.", "A non-collinear magnetic order, of which none was calculated, is likely to be lower."]}, "run_times": {"this_property": ["HSE06 single point with band energies (24 atoms, 30 k-points, bands at 8 k-points, spin-polarised): 61 s on 16 vCPUs (AMD EPYC)."]}}